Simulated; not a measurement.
{"material": "4 layers of MoSe₂, stacked as AbA CaC BcB CbC", "series": ["4 layers of MoSe₂: the stacking changes"], "method": "Plane-wave PAW DFT in VASP, with static nuclei and a dipole correction, for a free-standing stack. It's relaxed in r²SCAN+rVV10 at 380 eV and 12×12 k-points, and again in each of rev-vdW-DF2, optB86b-vdW and LDA, on that method's own lattice. The lattice is the lone layer's. HSE06-D3(BJ) gives single points on the r²SCAN+rVV10 structures, at 350 eV and 6×6 k-points. Levels are generalised Kohn–Sham ones, on the mesh and the lines of symmetry, or for HSE06 on its mesh and at the main method's edges and valleys. Spin–orbit coupling is left out unless it's named, and starts with spin were tried in r²SCAN+rVV10. Each layer's type of structure is assumed, and it may never have been made in that form. The stacking is chosen, and keeps its threefold symmetry. It needn't be the lowest. The FFT grids are set by hand, so that compared runs share them, and VASP warns wherever one is under its accurate size.", "definitions": "A stacking's letters are its planes' sites from the bottom, with capitals for the anions and a space between layers. Two layers are parallel if the sites run the same way from the first plane of each to its second. The binding energy is against the layers alone on the same lattice, per area of one interface, and a spacing is between the facing planes of atoms. The potential's step is the electrostatic potential in the vacuum above less that below, and so is positive where the dipole points up. An electron's vacuum level is that much higher below than above. The polarisation is the dipole per area, which is ε₀ times the step. The moved electrons are those that cross the middle of a gap as the layers are put together.", "known_errors": ["Against measurements, r²SCAN+rVV10's mean absolute error, as a share of their mean, is 16% for the steps of BN's and four dichalcogenides' parallel stacks of 2 to 6 layers (chiefly Wang et al., arXiv:2108.07659, and Cao et al., arXiv:2407.20303; 14 values, mostly too low; 18% in changes between like cases, with 13 of 16 the right way; mark met); 0.3% for hexagonal layers' lattice constants, against their bulk crystals' (11 values, mostly too high; 2.2% in changes between like cases, with 53 of 53 the right way; mark met); 1.6% for the distances between layers' middles, against their bulk crystals' (13 values, mostly too high; 3.4% in changes between like cases, with 67 of 67 the right way; mark met). The marks are our own, and were set beforehand.", "r²SCAN+rVV10's steps are 10% off measured ones in bilayers and 20% in thicker stacks, for BN and dichalcogenides. It puts MoS₂'s above those of WS₂, MoSe₂ and WSe₂, where the one study of all four puts it lowest.", "The LDA has no long-range dispersion. Its binding energies in an early sample of bilayers differ from r²SCAN+rVV10's by 34% (144 cases, mostly below, and 50% at worst).", "Band edges and gaps weren't checked against measurements. These methods' gaps, HSE06's included, are usually under a free layer's quasiparticle gap."], "layers": [{"layer": "MoSe₂", "structure": "trigonal prismatic (H)", "r²SCAN+rVV10": {"own_lattice_constant_A": 3.302, "strain_percent": 0.0, "size_of_its_own_step_V": 0.0}}], "each_layer_against_the_one_below": ["parallel", "parallel", "antiparallel"], "lattice_constant_A": {"r²SCAN+rVV10": 3.302, "rev-vdW-DF2": 3.294, "optB86b-vdW": 3.291, "LDA": 3.244}, "binding_energy_meV_per_A2": {"r²SCAN+rVV10": 21.84, "LDA": 13.13}, "spacings_from_the_bottom_A": {"r²SCAN+rVV10": [3.252, 3.244, 3.253], "rev-vdW-DF2": [3.153, 3.155, 3.163], "optB86b-vdW": [3.167, 3.168, 3.174], "LDA": [3.041, 3.047, 3.047]}, "potential's_step_mV": {"r²SCAN+rVV10": 98.9, "rev-vdW-DF2": 109.7, "optB86b-vdW": 104.6, "LDA": 138.0, "HSE06-D3(BJ)": 95.4}, "methods_agree_on_its_sign": "yes", "polarisation_pC_per_m": {"r²SCAN+rVV10": 0.876, "rev-vdW-DF2": 0.971, "optB86b-vdW": 0.926, "LDA": 1.222, "HSE06-D3(BJ)": 0.845}, "rise_of_the_mean_potential_at_the_atoms_from_each_layer_to_the_next_mV": {"r²SCAN+rVV10": [55.6, 48.7, -6.9], "rev-vdW-DF2": [63.6, 53.3, -9.2], "rev-vdW-DF2 with spin–orbit coupling": [63.4, 53.2, -9.0], "optB86b-vdW": [60.1, 50.9, -8.3], "LDA": [81.1, 66.7, -12.7], "HSE06": [54.3, 47.1, -7.3]}, "electrons_moved_up_across_each_gap_1e12_per_cm2": {"r²SCAN+rVV10": [-1.56, -1.52, 0.1]}, "gap_eV": {"r²SCAN+rVV10": 1.111, "rev-vdW-DF2": 0.919, "rev-vdW-DF2 with spin–orbit coupling": 0.901, "optB86b-vdW": 0.947, "LDA": 0.823, "HSE06": 1.53}, "valence_and_conduction_edges_against_the_vacuum_above_eV": {"r²SCAN+rVV10": [-5.208, -4.097], "rev-vdW-DF2": [-5.195, -4.276], "rev-vdW-DF2 with spin–orbit coupling": [-5.178, -4.278], "optB86b-vdW": [-5.164, -4.217], "LDA": [-5.135, -4.312], "HSE06": [-5.408, -3.878]}, "their_places": {"r²SCAN+rVV10": ["Γ, with 19%, 50%, 27% and 4% on the layers from the bottom", "0.56 of the way from Γ to K, with 6%, 24%, 46% and 24% on the layers from the bottom"], "rev-vdW-DF2 with spin–orbit coupling": ["Γ, with 21%, 52%, 24% and 3% on the layers from the bottom", "0.56 of the way from Γ to K, with 6%, 25%, 47% and 22% on the layers from the bottom"], "HSE06": ["Γ, with 18%, 49%, 28% and 5% on the layers from the bottom", "0.56 of the way from Γ to K, with 6%, 24%, 46% and 24% on the layers from the bottom"]}, "r²SCAN+rVV10_structure": {"cell_A": [[2.8598, -1.6511, 0.0], [2.8598, 1.6511, 0.0], [0.0, 0.0, 37.0]], "fractional_positions": {"Se": "0.0000 0.0000 0.1887; 0.0000 0.0000 0.2785; 0.6667 0.6667 0.3664; 0.6667 0.6667 0.4561; 0.3333 0.3333 0.5438; 0.3333 0.3333 0.6336; 0.6667 0.6667 0.7215; 0.6667 0.6667 0.8113", "Mo": "0.3333 0.3333 0.2336; 0.0000 0.0000 0.4113; 0.6667 0.6667 0.5887; 0.3333 0.3333 0.7665"}}, "run_times": ["r²SCAN+rVV10 relaxation in VASP, 3 runs (3 atoms): 43 to 107 s each on 8 vCPUs (AMD EPYC).", "r²SCAN+rVV10 relaxation in VASP (12 atoms): 381 s on 16 vCPUs (AMD EPYC).", "r²SCAN+rVV10 single point and bands in VASP (12 atoms): 306 s on 32 vCPUs (AMD EPYC).", "rev-vdW-DF2 relaxation in VASP, 3 runs (3 to 12 atoms): 55 to 530 s each on 8 vCPUs (AMD EPYC).", "rev-vdW-DF2 single point and bands in VASP (12 atoms): 119 s on 16 vCPUs (AMD EPYC).", "rev-vdW-DF2 single point and bands with spin–orbit coupling in VASP (12 atoms): 643 s on 32 vCPUs (Intel Xeon).", "optB86b-vdW relaxation in VASP, 3 runs (3 to 12 atoms): 57 to 442 s each on 8 vCPUs (AMD EPYC).", "optB86b-vdW single point and bands in VASP (12 atoms): 154 s on 16 vCPUs (AMD EPYC).", "LDA relaxation in VASP, 3 runs (3 to 12 atoms): 30 to 536 s each on 8 vCPUs (AMD EPYC).", "LDA single point and bands in VASP (12 atoms): 262 s on 16 vCPUs (AMD EPYC).", "r²SCAN+rVV10 single points with spin in VASP (12 atoms): 777 s on 16 vCPUs (AMD EPYC).", "r²SCAN+rVV10 single points of the layers, together and alone, in VASP (12 atoms): 339 s on 16 vCPUs (AMD EPYC).", "HSE06-D3(BJ) single point in VASP (12 atoms): 612 s on 32 vCPUs (AMD EPYC)."]}